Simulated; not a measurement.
{"formula": "FeCo3", "space_group": "Immm", "property": "orbital make-up of the electronic states", "method": {"name": "r²SCAN, with Löwdin's projections of the states", "program": "our DFT code", "known_error": "In our tests on 61 crystals, our DFT code and VASP agreed within 0.05 eV on a centre and 1 point on a share nine times in ten, but another choice of orbitals often changes a share by 10 to 60% of itself, and typically moves a centre by 0.1 eV, or by 0.3 for an early metal's d and 0.7 for a metal's p."}, "notes": ["Our DFT code projects the states on free atoms' orbitals, made orthogonal by Löwdin's method, and our own script averages over energy, so counts and shares are approximate.", "A shell's centre is the mean energy of the middle 80% of its filled states, over all its element's atoms, and its marks are the means around their 10% and 90% points. Its count includes its share of the bonds, so a formally empty shell has one too.", "Energies are from the Fermi level, and states are counted down to −12 eV. A shell may have gaps between its marks, so its centre is a mean and needn't be a level. Weight in a distant band can pull a mark far out, and the centre too.", "Densities of states are of both spins, and are converged to about 5%, except beside narrow peaks and in dips. Those at the Fermi level are averaged over about 0.1 eV, so beside a steep edge they take in its tail.", "The rest of the states lies in shells that aren't named, such as most elements' outer s, or in no orbital, as between the atoms. Most metals' empty p shells aren't projected on, so their neighbours' counts and shares take in part of that weight.", "The remaining notes are on the crystal's structure and ground state.", "r²SCAN puts the magnetic metals Cr, Fe and Co too low in energy beside many of their compounds, so one that has been made can seem unstable, most of all where that element is among its competing phases.", "r²SCAN can give a metal moments that are too large, or that the real one lacks, and can choose the wrong order."], "values": {"filled_shells": {"Fe 3d": {"electrons_per_atom": 6.7, "centre_eV": -3.41, "lower_mark_eV": -5.5, "upper_mark_eV": -1.6}, "Co 3d": {"electrons_per_atom": 7.7, "centre_eV": -3.2, "lower_mark_eV": -5.3, "upper_mark_eV": -1.5}}, "states_at_the_fermi_level_per_eV_per_atom": 0.71, "mean_states_per_eV_per_atom_in_ranges_from_the_fermi_level": {"−1.5 to 0 eV": 0.46, "−0.3 to 0 eV": 0.61, "0 to 0.3 eV": 0.83, "0 to 1.5 eV": 1.2}, "shares_at_the_fermi_level_percent": {"Co 3d": 70, "Fe 3d": 16, "the rest": 14}, "states_at_the_fermi_level_per_eV_per_atom_of_its_element": {"Fe 3d": 0.45, "Co 3d": 0.66}}, "structure": {"cell": {"a": 2.818, "b": 3.986, "c": 15.923}, "sites": [["Fe", "4i", 0, 0, 0.1258], ["Co", "2b", 0, 0.5, 0.5], ["Co", "2d", 0.5, 0, 0.5], ["Co", "4i", 0, 0, 0.376], ["Co", "4j", 0.5, 0, 0.2492]], "relaxed_in": "r²SCAN", "starting_structure": "a calculated one from the Alexandria database"}, "ground_state": {"method": "r²SCAN", "program": "our DFT code", "energy_above_hull_meV_per_atom": 9, "magnetic_order": "ferromagnetic"}, "notes_on_the_results": {"notes": ["Within 1.5 eV of the Fermi level the density of states, per eV and atom and averaged over about 0.1 eV, is highest (1.56) at the upper end of that range. Within 1.5 eV of the Fermi level it is lowest (0.35) at −0.80 eV."]}, "run_times": {"this_property": ["Our DFT code, r²SCAN single point with density of states (8 atoms, 13×13×13 k-mesh, 24×24×24 k-mesh for the density of states, spin-polarised): 2.7 min on 16 vCPUs (AMD EPYC)."]}}